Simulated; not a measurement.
{"formula": "Y4SiBiSe2", "space_group": "P2/m", "property": "electric field gradients and quadrupole couplings", "method": {"name": "r²SCAN+rVV10", "program": "dft", "known_error": "In our tests on 74 crystals, 83 quadrupole couplings of various elements lay typically 10% from the measured ones, and within 25% four times in five, though small ones can be far off."}, "notes": ["The gradients are for atoms at rest. Vzz is the tensor's principal value of largest size. A coupling is the size of eQVzz/h, for the isotope's tabulated quadrupole moment Q (Stone, IAEA, INDC(NDS)-0833, 2021, and for Bi arXiv:2503.19488). A site's number counts its element's sites in the structure's order. The gradients are calculated with harder PAW data than usual, which can change the gradients at elements other than Bi by about a tenth.", "Spin–orbit coupling is left out, which can move the gradients at and beside Bi. In our tests it moved some heavy elements' by next to nothing, and Bi's in Bi₂Se₃ by over half."], "caution": "Some of these results are doubtful; see the notes after them.", "structure": {"cell": {"a": 7.217, "b": 4.186, "c": 7.32, "beta": 109.51}, "sites": [["Y", "2m", 0.2506, 0, 0.7679], ["Y", "2n", 0.2423, 0.5, 0.2334], ["Si", "1a", 0, 0, 0], ["Bi", "1f", 0, 0.5, 0.5], ["Se", "1e", 0.5, 0.5, 0], ["Se", "1g", 0.5, 0, 0.5]], "relaxed_in": "r²SCAN+rVV10", "starting_structure": "a calculated one from the Alexandria database"}, "values": {"sites": {"Y1": {"Vzz_1e21_V_per_m2": -1.09, "asymmetry": 0.45}, "Y2": {"Vzz_1e21_V_per_m2": 1.36, "asymmetry": 0.7}, "Si": {"Vzz_1e21_V_per_m2": 0.37, "asymmetry": 0.37}, "Bi": {"Vzz_1e21_V_per_m2": 3.8, "asymmetry": 0.44, "Vzz_axis": "at 48° to its shortest bond (to Y)", "isotope": "209Bi", "quadrupole_coupling_size_MHz": 38.7, "highest_NQR_line_MHz": 6.36}, "Se1": {"Vzz_1e21_V_per_m2": -2.62, "asymmetry": 0.66}, "Se2": {"Vzz_1e21_V_per_m2": -3.75, "asymmetry": 0.86}}}, "ground_state": {"method": "r²SCAN+rVV10", "program": "dft", "energy_above_hull_meV_per_atom": 62, "magnetic_order": "none"}, "notes_on_the_results": {"notes": ["At Bi, a coarser mesh of k-points changes the gradient by 7%.", "By Löwdin's projections, Bi's p orbital along the axis of Vzz holds 1.32 electrons, and the two across it 1.30 each on average. These counts move charge from anions to cations, so they compare only between sites with like neighbours, and to about 0.03 electron. In our tests an imbalance of under 0.2 electron followed the gradient poorly.", "At Y1, Y2, Si, Se1 and Se2, a coarser mesh of k-points may change the gradient by up to a quarter, or by 0.04 × 10²¹ V/m² where it is small.", "Where the asymmetry is near 1, Vzz's sign and axis say little."]}, "run_times": {"this_property": ["r²SCAN+rVV10 single point with electric field gradients, 2 runs (8 atoms, 800 eV cutoff): 45 s (960 k-points) and 73 s (1,936 k-points) on 16 vCPUs (AMD EPYC).", "r²SCAN+rVV10 single point (8 atoms, 420 k-points): 18 s on 16 vCPUs (AMD EPYC).", "Together these used 36 vCPU-minutes."]}}